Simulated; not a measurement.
{"series": "Guests making the same hops into vacancies of amorphous Cu₅₀Zr₅₀, in which only the guest changes", "guest": "Ge", "host": "amorphous Cu₅₀Zr₅₀", "what": "One Ge atom on a site of Cu or Zr, hopping into a vacancy of that site's element beside it. A real glass needn't diffuse by vacancies, which can close up, above all when it's warm.", "method": "Plane-wave PAW DFT in our DFT code, in neutral cells at the host's own lattice, with a Gaussian smearing of 0.1 eV and no vibrational terms. r²SCAN relaxed the atoms to about 0.025 eV/Å, and ran climbing-image elastic bands to 0.06, at the one k-point (¼, ¼, ¼) and without the program's default test that a top has only one unstable direction. Its energies are single points with a search for lower electronic states, on a shifted 2×2×2 mesh, with a smooth cutoff centred on 510 eV, and are extrapolated to no smearing. PBEsol and RPBE have the same structures, scaled to the host's volume in that functional, with no relaxation or search of their own, so a very low barrier can come out negative. They start from r²SCAN's state, or for a foreign guest from V to Ni afresh, with a moment on it.", "search": "The learned potential PET-MAD-S 1.6 tried 96 random vacancies, each with up to three of its nearest like atoms. 54 stayed open at both ends of a hop with a barrier, and each took its easiest such hop. r²SCAN ran 12 of them for the host's own atom, and these are among those that it confirmed. So they aren't a fair sample of all its sites, and probably favour that atom over a guest. A guest starts from that atom's band. The potential also relaxed three bowed paths for it, and r²SCAN ran the lowest that went another way, if that was about as low. Other neighbours' hops, and the vacancy's way back round the guest, weren't tried.", "definitions": "The substitution energy is that of exchanging a host atom for the guest, with both elements as reservoirs. It and the binding count from any lower state to which the host relaxed once its atom was put back (host_settled_by_eV). A vacancy's formation energy is against its own element too. The binding is positive where the guest makes the vacancy cheaper to form. The barrier is the path's top over its start. The activation over the host's own atom is the guest's barrier, less that atom's on the same hop and less the binding. An element's reference is its crystal, relaxed in each functional: diamond-type Ge; face-centred cubic Cu; hexagonal close-packed Zr. A rate is (kT/h) exp(−barrier/kT), with that prefactor assumed, for a guest that is already at the start. It ignores the hop back, and so is no rate of diffusion. Neighbours lie within 0.45 Å of the sum of the two covalent radii. Charges and volumes are Bader's, and are null where the program warned of unstable basins at or beside the guest, and for Be, whose charges proved erratic. Moments are Hirshfeld's, and in a host that is otherwise no magnet a small one on the cell alone may be an artefact. atoms_near lists those within 3.6 Å of the guest, by their x, y and z from it in Å. band is at the one k-point, and gives each image's distance of the guest from its start in Å, and its energy in eV. Of the other bands, an unfinished one was usually stopped as too high, so its top is no saddle, and one to no well ends under 0.05 eV below its top. band's_warnings are the program's own codes. estimated_change_at_a_relaxed_volume_eV comes from the pressures and the bulk modulus, and isn't included in any value.", "lab_check": "This missed its check. In 14 cases in glasses of metals alone, changes between guests in the main method's mean activation over the host's own atom were set against those in measured activation energies of diffusion (Hahn et al., 1987; Dörner and Mehrer, 1991; Sharma et al., 1994; Faupel et al., 2003). They were off by a mean of 0.28 eV, or 99% of their measured size, and 3 of the 6 over 0.3 eV had the right sign. No barrier, binding, substitution energy or vacancy's energy was checked by itself.", "known_errors": "Sites differ, and one guest's barriers in one host scatter by a median 60% of their mean. A missed path leaves a barrier too high. Twice as many bowed paths from another seed moved 48 barriers by a mean of 0.000 eV (0.0% of their mean size). Going from the one k-point to the mesh moved 1309 barriers of voids and vacancies by a mean of 0.05 eV (5% of their mean size), and a 3×3×3 mesh then moved 16 voids' barriers by a mean of 0.02 eV (1% of their mean size). VASP's r²SCAN, on the same structures, differed from 23 barriers by a mean of 0.005 eV (0.5% of their mean size). The test of a top's order left 13 voids' barriers unchanged, 12 of them in metallic glasses. Three more, in trial cells of nitrides, gave no comparison, as the repeat found a lower start. No larger cell was tried.", "the_host": {"cells": "3 periodic cells with no surface, chosen from four or five for a low energy and no strong Bragg peak, though so small a cell can be partly ordered or demixed. Learned potentials quenched them from the melt (NEP89, under 1 GPa, at about 1 and 6 K/ps). The learned PET-MAD-S 1.6 annealed each briefly and kept whichever of 530 or more local disturbances, swaps of unlike atoms among them, lowered it, and r²SCAN relaxed it to about zero stress. Such a glass can still settle further, and a deposited film can be more porous, less pure or crystalline.", "atoms_in_a_cell": {"Cu": 50, "Zr": 50}, "in_r²SCAN_without_spin": {"density_g_cm3": 7.39, "one_cell's_rough_bulk_modulus_GPa": 120, "states_at_the_Fermi_level_per_eV_and_atom": 0.82}}, "over_the_hops": {"on_Cu_sites": {"substitution_energy_eV": {"count": 3, "mean": {"r²SCAN": -1.29, "PBEsol": -1.31, "RPBE": -1.13}, "r²SCAN's_range": [-1.59, -0.88], "r²SCAN's_standard_error": 0.22, "methods'_agreement_beyond_0.05_eV": {"on_each_member's_sign": {"agree": 3, "disagree": 0}, "on_each_pair's_order": {"agree": 3, "disagree": 0}}}, "binding_to_the_vacancy_eV": {"count": 2, "mean": {"r²SCAN": 0.06, "PBEsol": 0.05, "RPBE": 0.04}, "r²SCAN's_range": [-0.01, 0.12], "r²SCAN's_standard_error": 0.06, "methods'_agreement_beyond_0.05_eV": {"on_each_member's_sign": {"agree": 1, "disagree": 0, "too_close_to_tell": 1}, "on_each_pair's_order": {"agree": 1, "disagree": 0}}}, "barrier_eV": {"count": 2, "mean": {"r²SCAN": 0.21, "PBEsol": 0.21, "RPBE": 0.22}, "r²SCAN's_range": [0.11, 0.3], "r²SCAN's_standard_error": 0.1, "methods'_agreement_beyond_0.05_eV": {"on_each_member's_sign": {"agree": 2, "disagree": 0}, "on_each_pair's_order": {"agree": 1, "disagree": 0}}}, "activation_over_the_host's_own_atom_eV": {"count": 2, "mean": {"r²SCAN": -0.19, "PBEsol": -0.17, "RPBE": -0.11}, "r²SCAN's_range": [-0.26, -0.13], "r²SCAN's_standard_error": 0.07, "methods'_agreement_beyond_0.05_eV": {"on_each_member's_sign": {"agree": 2, "disagree": 0}, "on_each_pair's_order": {"agree": 0, "disagree": 0, "too_close_to_tell": 1}}}}, "on_Zr_sites": {"substitution_energy_eV": {"count": 1, "mean": {"r²SCAN": -0.23, "PBEsol": -0.4, "RPBE": -0.2}, "methods'_agreement_beyond_0.05_eV": {"on_each_member's_sign": {"agree": 1, "disagree": 0}}}, "binding_to_the_vacancy_eV": null, "barrier_eV": null, "activation_over_the_host's_own_atom_eV": null}}, "hops": [{"hop": 1, "cell": 1, "between_sites_of": "Cu", "doubts": ["Some of these results are doubtful; see the notes after them."], "barrier_eV": {"r²SCAN": 0.3, "PBEsol": 0.36, "RPBE": 0.39}, "end_over_start_eV": {"r²SCAN": 0.29, "PBEsol": 0.37, "RPBE": 0.43}, "substitution_energy_eV": {"r²SCAN": -0.88, "PBEsol": -0.94, "RPBE": -0.79}, "binding_to_the_vacancy_eV": {"r²SCAN": -0.01, "PBEsol": -0.03, "RPBE": 0.0}, "activation_over_the_host's_own_atom_eV": {"r²SCAN": -0.26, "PBEsol": -0.19, "RPBE": -0.12}, "barrier_of_the_host's_own_atom_eV": {"r²SCAN": 0.57, "PBEsol": 0.59, "RPBE": 0.5}, "vacancy's_formation_energy_with_no_guest_eV": {"r²SCAN": 0.63, "PBEsol": 0.57, "RPBE": 0.49}, "log10_of_the_hop's_rate_per_s": {"100 °C": {"r²SCAN": 8.8, "PBEsol": 8.0, "RPBE": 7.6, "spread": 1.2}, "400 °C": {"r²SCAN": 10.9, "PBEsol": 10.4, "RPBE": 10.2, "spread": 0.7}}, "in_r²SCAN": {"with_no_vacancy": {"distance_from_the_site_Å": 0.2, "neighbours": {"Cu": {"count": 3, "shortest_Å": 2.41, "mean_Å": 2.51}, "Zr": {"count": 6, "shortest_Å": 2.77, "mean_Å": 2.81}}, "charge_e": null, "moment_μB": 0.0}, "at_the_start": {"neighbours": {"Cu": {"count": 3, "shortest_Å": 2.61, "mean_Å": 2.73}, "Zr": {"count": 6, "shortest_Å": 2.76, "mean_Å": 2.82}}, "charge_e": null, "moment_μB": 0.0, "atoms_near": "Cu -2.12 0.61 1.40; Cu 0.20 0.60 -2.68; Zr 2.07 -1.81 -0.19; Zr -2.16 0.93 -1.45; Zr 1.78 1.96 -0.87; Cu 2.32 0.51 1.52; Zr -1.98 -2.00 0.46; Zr 0.20 -1.36 2.54; Zr 0.06 1.93 2.16; Cu -1.20 3.02 0.05; Cu -0.66 -2.71 -1.89"}, "at_the_top": {"neighbours": {"Cu": {"count": 3, "shortest_Å": 2.4, "mean_Å": 2.59}, "Zr": {"count": 5, "shortest_Å": 2.71, "mean_Å": 2.86}}, "charge_e": -1.01, "volume_Å³": 21.8, "moment_μB": 0.0, "atoms_near": "Cu -0.11 1.82 -1.55; Cu -0.76 -2.29 -0.47; Zr 2.04 -1.19 1.33; Zr -2.22 1.67 0.08; Cu 0.25 -1.27 -2.60; Zr 1.60 2.39 0.56; Zr 2.36 0.14 -1.74; Zr -1.99 -1.24 1.77; Cu -1.67 0.21 -2.55; Cu -3.06 -0.98 -0.58; Cu 1.56 -2.77 -0.85"}, "moving_most_across_the_top": "the guest", "at_the_end": {"neighbours": {"Cu": {"count": 4, "shortest_Å": 2.39, "mean_Å": 2.52}, "Zr": {"count": 5, "shortest_Å": 2.75, "mean_Å": 2.89}}, "charge_e": -0.96, "volume_Å³": 20.8, "moment_μB": 0.0}, "jump_Å": 1.87, "neighbours_left_behind": 4, "other_atoms_that_moved_over_1_Å": [], "band": [[0.0, 0.0], [0.3, 0.04], [0.7, 0.14], [1.2, 0.3], [1.6, 0.35], [1.7, 0.34], [1.9, 0.31]], "moved_with_spin": false, "rise_in_the_cell's_pressure_from_start_to_top_GPa": 0.16, "estimated_change_at_a_relaxed_volume_eV": {"barrier": 0.01}}, "notes_on_the_results": {"doubts": ["The end lies under 0.05 eV below the top, on the band or in the single points, so the guest may fall straight back."]}}, {"hop": 2, "cell": 1, "between_sites_of": "Zr", "no_barrier": "Beside this guest, a host atom (Cu) moved into the vacancy, so the guest doesn't make this hop.", "no_binding": "The vacancy didn't stay open beside this guest.", "substitution_energy_eV": {"r²SCAN": -0.23, "PBEsol": -0.4, "RPBE": -0.2}, "barrier_of_the_host's_own_atom_eV": {"r²SCAN": 0.26, "PBEsol": 0.25, "RPBE": 0.29}, "vacancy's_formation_energy_with_no_guest_eV": {"r²SCAN": 2.32, "PBEsol": 2.31, "RPBE": 2.01}, "in_r²SCAN": {"with_no_vacancy": {"distance_from_the_site_Å": 0.3, "neighbours": {"Cu": {"count": 5, "shortest_Å": 2.57, "mean_Å": 2.69}, "Zr": {"count": 6, "shortest_Å": 2.94, "mean_Å": 3.08}}, "charge_e": -0.81, "volume_Å³": 21.0, "moment_μB": 0.0}, "at_the_start": {"neighbours": {"Cu": {"count": 5, "shortest_Å": 2.58, "mean_Å": 2.66}, "Zr": {"count": 6, "shortest_Å": 2.89, "mean_Å": 3.01}}, "charge_e": -0.98, "volume_Å³": 21.3, "moment_μB": 0.0, "cell's_moment_μB": 1.9, "atoms_near": "Cu -1.56 -2.03 0.26; Cu -1.33 0.42 -2.20; Cu 1.70 1.71 1.15; Cu 0.54 -2.19 1.49; Cu -0.91 2.17 1.43; Zr 2.60 -1.25 0.23; Zr -2.91 0.43 0.42; Zr -1.19 -0.38 2.76; Zr 1.65 0.24 -2.56; Zr 0.18 -2.43 -1.85; Zr 0.00 2.95 -0.89"}}}, {"hop": 3, "cell": 2, "between_sites_of": "Cu", "no_barrier": "Beside this guest, a host atom (Zr) moved into the vacancy, so the guest doesn't make this hop.", "no_binding": "The vacancy didn't stay open beside this guest.", "substitution_energy_eV": {"r²SCAN": -1.59, "PBEsol": -1.59, "RPBE": -1.4}, "barrier_of_the_host's_own_atom_eV": {"PBEsol": 1.83}, "vacancy's_formation_energy_with_no_guest_eV": {"PBEsol": 1.41, "RPBE": 1.33}, "in_r²SCAN": {"with_no_vacancy": {"distance_from_the_site_Å": 0.1, "neighbours": {"Cu": {"count": 1, "shortest_Å": 2.66, "mean_Å": 2.66}, "Zr": {"count": 9, "shortest_Å": 2.8, "mean_Å": 2.88}}, "charge_e": -1.78, "volume_Å³": 23.6, "moment_μB": 0.0, "cell's_moment_μB": 1.9}, "at_the_start": {"neighbours": {"Cu": {"count": 1, "shortest_Å": 2.38, "mean_Å": 2.38}, "Zr": {"count": 9, "shortest_Å": 2.75, "mean_Å": 2.95}}, "charge_e": -1.62, "volume_Å³": 23.4, "moment_μB": 0.0, "cell's_moment_μB": 1.3}}}, {"hop": 4, "cell": 3, "between_sites_of": "Cu", "barrier_eV": {"r²SCAN": 0.11, "PBEsol": 0.05, "RPBE": 0.06}, "end_over_start_eV": {"r²SCAN": -0.15, "PBEsol": -0.22, "RPBE": -0.14}, "substitution_energy_eV": {"r²SCAN": -1.42, "PBEsol": -1.4, "RPBE": -1.2}, "binding_to_the_vacancy_eV": {"r²SCAN": 0.12, "PBEsol": 0.12, "RPBE": 0.08}, "activation_over_the_host's_own_atom_eV": {"r²SCAN": -0.13, "PBEsol": -0.14, "RPBE": -0.11}, "barrier_of_the_host's_own_atom_eV": {"r²SCAN": 0.12, "PBEsol": 0.07, "RPBE": 0.08}, "log10_of_the_hop's_rate_per_s": {"100 °C": {"r²SCAN": 11.4, "PBEsol": 12.2, "RPBE": 12.1, "spread": 0.8}, "400 °C": {"r²SCAN": 12.3, "PBEsol": 12.8, "RPBE": 12.7, "spread": 0.5}}, "in_r²SCAN": {"with_no_vacancy": {"distance_from_the_site_Å": 0.1, "neighbours": {"Cu": {"count": 3, "shortest_Å": 2.41, "mean_Å": 2.53}, "Zr": {"count": 7, "shortest_Å": 2.7, "mean_Å": 2.87}}, "charge_e": -1.42, "volume_Å³": 21.1, "moment_μB": 0.0, "cell's_moment_μB": 1.6}, "at_the_start": {"neighbours": {"Cu": {"count": 2, "shortest_Å": 2.71, "mean_Å": 2.72}, "Zr": {"count": 7, "shortest_Å": 2.75, "mean_Å": 2.86}}, "charge_e": -1.52, "volume_Å³": 24.3, "moment_μB": 0.0, "cell's_moment_μB": 0.9}, "at_the_top": {"neighbours": {"Zr": {"count": 7, "shortest_Å": 2.74, "mean_Å": 2.88}}, "charge_e": -1.47, "volume_Å³": 24.6, "moment_μB": 0.0, "cell's_moment_μB": 0.9}, "moving_most_across_the_top": "the guest", "at_the_end": {"neighbours": {"Cu": {"count": 4, "shortest_Å": 2.59, "mean_Å": 2.71}, "Zr": {"count": 7, "shortest_Å": 2.84, "mean_Å": 2.94}}, "charge_e": null, "moment_μB": 0.0, "cell's_moment_μB": 2.1}, "jump_Å": 1.99, "neighbours_left_behind": 4, "other_atoms_that_moved_over_1_Å": [], "band": [[0.0, 0.0], [0.3, 0.04], [0.8, 0.13], [1.3, 0.08], [1.7, -0.02], [1.9, -0.13], [2.0, -0.18]], "moved_with_spin": false, "rise_in_the_cell's_pressure_from_start_to_top_GPa": -0.11, "estimated_change_at_a_relaxed_volume_eV": {"barrier": 0.0}}}], "run_times": ["r²SCAN relaxations and elastic bands in our DFT code, for a hop into a vacancy, 6 runs (99 atoms): 26 to 84 s each on one H100.", "searches for lower electronic states, and single points in r²SCAN, PBEsol and RPBE, in our DFT code, 6 runs (99 to 100 atoms): 63 to 304 s each on one H200.", "a search for paths on the learned potential PET-MAD-S 1.6, 4 runs (99 atoms): 192 to 858 s each on 4 vCPUs (AMD EPYC).", "searches for lower electronic states, and single points in r²SCAN, PBEsol and RPBE, in our DFT code, 9 runs (99 to 100 atoms): 48 to 256 s each on one H100.", "r²SCAN relaxations in our DFT code, of a guest on the host's site, 4 runs (100 atoms): 177 to 260 s each on 8 vCPUs (AMD EPYC 9755).", "r²SCAN relaxations and elastic bands in our DFT code, for a hop into a vacancy, 2 runs (99 atoms): 30 to 34 s each on one H200.", "r²SCAN relaxation of an element's crystal in our DFT code, 3 runs (1 to 2 atoms): 7 to 12 s each on 8 vCPUs (AMD EPYC).", "PBEsol relaxation of an element's crystal in our DFT code, 3 runs (1 to 2 atoms): 6 to 8 s each on 8 vCPUs (AMD EPYC).", "RPBE relaxation of an element's crystal in our DFT code, 3 runs (1 to 2 atoms): 7 to 9 s each on 8 vCPUs (AMD EPYC)."]}